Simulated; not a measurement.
{"material": "amorphous SiO₂/largely crystalline HfO₂ with an oxide layer of 75% Th and 25% Mg", "family": "dipole layers between amorphous silica and largely crystalline hafnia", "design": {"dopant": "Th", "codopant": "Mg", "share": 25}, "added_cations_1e14_per_cm2": {"Mg": 1.81, "Th": 5.44}, "method": "Learned potentials made this structure. NEP89 quenched the two films, and PET-MAD relaxed them, and then, with every mass set to 25 u, melted the middle of the stack at 5000 K, held it at 3200 K for 4.5 ps, cooled it to 1400 K in 9 ps and then to 100 K, and relaxed it. r²SCAN at 500 eV (PAW, Γ point, dipole correction) then relaxed it for up to 12 steps, towards 0.12 eV/Å. Atoms tagged 0 stayed where the potentials put them, and those tagged 2 moved as one body. The undoped stacks' and crystalline oxides' values were calculated beforehand in the DFT code, with the same PAW files. A threshold shift is the vacuum step of a blank, which is the same stack with a layer of HfO₂, less this stack's.", "check_against_measurements": "This method missed its check: for six elements, differences between mean shifts were 0.32 V off, where 0.25 was allowed and predicting no change gives 0.44. That supports a large change's direction, and not its size. The other quantities are unchecked. No measured shift was compared for Th.", "limits": "There is no silicon channel, gate metal or fixed charge, and the layer was put at the interface by hand. The potentials have no explicit long-range electrostatics. PET-MAD's energies favour large dipoles more than r²SCAN's do, so it probably exaggerates differences between layers. The slab's free faces can set its gap. The melt's height is fixed by an assumed volume for each oxide, which the added thickness mostly repeats.", "note": "This is one small glass. Its step scatters from glass to glass by 0.6 to 1.2 V, depending on the layer, so only the mean of many is a prediction. A state's shares are as the DFT code divides it among the atoms, and another division would give other shares.", "zero_of_the_shifts": "The blank only adds HfO₂ to HfO₂, which should shift nothing, yet its vacuum step lies 0.26 ± 0.05 V from that of the stack with no layer, for an unknown cause. So the zero of these shifts is unsure by about that much, and those from the blank were mostly more negative than the measured ones.", "threshold_shift_of_all_cells_V": {"mean": -0.426, "standard_error": 0.066, "cells": 126, "mean_from_the_stack_with_no_layer": -0.151}, "r2SCAN": {"vacuum_step_hafnia_less_silica_eV": 0.217, "slab_gap_eV": 3.775, "highest_filled_state_shares": {"O": 0.96, "Si": 0.0, "Hf": 0.04, "Th": 0.0, "Mg": 0.0}, "lowest_empty_state_shares": {"O": 0.64, "Si": 0.21, "Hf": 0.01, "Th": 0.09, "Mg": 0.05}, "threshold_shift_V": -1.861, "largest_force_left_eV_per_angstrom": 0.088, "dopants": {"Mg": {"effective_coordination_number": 4.92, "oxygen_bond_angstrom": 2.128, "share_of_its_oxygens_on_Si": 0.64, "share_of_its_oxygens_on_Hf": 0.45}, "Th": {"effective_coordination_number": 4.96, "oxygen_bond_angstrom": 2.299, "share_of_its_oxygens_on_Si": 0.38, "share_of_its_oxygens_on_Hf": 0.65}}, "Si_O_Si_bridges": 42, "oxygens_on_one_Si": 13, "O_O_bonds": 0}, "structure_from_the_learned_potentials": {"cell_angstrom": [10.5, 10.5, 29.0], "elements": "O O O O O O Si Si Si O O O Si O Si Si Si Si O O O O O Si O O O Si O O Si O O O Si O O O Si O O Si O O O O O Si Si O Si O O O O O Si O O Si O Si O Si Si Si O O Si O O O O Hf Hf O Hf Hf O O Hf O O O Hf O O O O O O O Hf O Hf O O O O O Hf Hf O O O Hf Hf Hf O Hf O Hf O O O Hf O Hf O O O O O Hf O O O O O Hf O O Hf O Hf O O O Hf O O Hf Hf O Th O O Th Th O O Th O O O O O O O Mg Th Th O O O Mg", "tags": "1100110000001101000110000111010110110110110000010000101110000101010101111222211212222121212221212122212221121111211212122121111222121111111122121111111111111111111111", "positions_angstrom": [[10.283, 3.762, 14.188], [3.416, 5.327, 10.506], [2.245, 6.961, 5.85], [9.739, 0.756, 5.064], [10.055, 3.822, 11.265], [7.741, 9.926, 9.118], [4.377, 3.445, 6.632], [8.325, 4.834, 6.412], [2.793, 5.748, 6.779], [3.972, 4.904, 5.999], [1.731, 2.239, 8.702], [9.006, 8.667, 5.391], [4.464, 10.112, 16.512], [3.815, 9.856, 12.309], [6.05, 4.673, 8.64], [8.933, 9.682, 10.263], [5.438, 9.182, 6.468], [8.047, 7.608, 6.188], [8.058, 1.578, 6.834], [5.27, 4.161, 11.948], [3.534, 7.939, 10.302], [2.16, 9.079, 7.601], [0.265, 2.458, 6.64], [9.608, 6.411, 8.423], [4.755, 3.789, 8.192], [6.859, 3.991, 9.83], [3.092, 0.494, 16.208], [7.285, 1.136, 11.805], [3.973, 8.956, 5.793], [7.792, 5.284, 11.88], [6.451, 1.424, 6.712], [8.766, 0.463, 11.328], [10.099, 6.186, 12.567], [10.213, 9.863, 7.271], [9.443, 5.266, 11.414], [9.377, 6.041, 9.948], [1.187, 9.284, 5.193], [5.591, 6.227, 9.261], [3.629, 4.117, 11.595], [9.506, 5.06, 7.525], [10.411, 8.652, 13.632], [3.147, 7.318, 16.237], [5.422, 9.258, 8.111], [1.712, 4.614, 7.25], [3.032, 2.526, 6.518], [6.487, 8.022, 6.062], [5.645, 2.652, 6.0], [3.916, 6.539, 9.587], [9.346, 2.083, 5.974], [3.34, 6.514, 8.091], [2.411, 8.58, 6.065], [6.914, 4.845, 7.259], [6.278, 1.114, 10.575], [8.411, 7.38, 7.797], [10.452, 9.453, 9.663], [8.308, 8.358, 10.973], [2.397, 1.605, 10.083], [0.404, 7.352, 8.194], [8.251, 6.157, 5.475], [1.647, 2.975, 7.273], [6.047, 0.08, 5.908], [3.971, 9.474, 10.767], [5.942, 1.275, 8.245], [6.815, 4.032, 11.469], [10.173, 9.781, 5.65], [6.158, 0.032, 9.284], [8.738, 3.546, 5.49], [3.279, 0.191, 9.866], [0.667, 8.96, 8.215], [2.656, 4.226, 12.862], [1.207, 1.313, 11.091], [1.775, 0.916, 13.858], [6.374, 4.812, 16.466], [2.173, 4.366, 22.404], [9.17, 4.36, 22.41], [0.422, 0.225, 22.112], [0.427, 6.95, 23.505], [8.484, 7.821, 16.793], [0.733, 6.649, 19.318], [7.424, 5.475, 22.125], [9.744, 1.558, 18.158], [7.424, 0.226, 22.119], [5.676, 5.806, 23.936], [0.406, 2.947, 21.921], [3.923, 1.697, 23.505], [8.496, 6.316, 18.256], [2.172, 0.557, 23.922], [1.76, 7.652, 15.47], [5.67, 2.994, 23.89], [2.318, 8.889, 20.039], [2.182, 8.25, 23.868], [3.94, 8.199, 21.917], [0.418, 1.698, 23.504], [9.459, 0.657, 14.254], [3.931, 6.952, 23.505], [7.848, 2.694, 15.212], [9.177, 8.247, 23.882], [5.582, 9.347, 10.402], [2.177, 5.81, 23.928], [2.165, 2.996, 23.871], [5.677, 9.612, 22.401], [0.255, 8.766, 19.392], [9.173, 0.552, 23.93], [3.926, 0.226, 22.11], [5.681, 8.248, 23.88], [7.458, 3.16, 19.793], [6.85, 0.102, 18.904], [5.676, 4.361, 22.413], [8.35, 1.342, 19.69], [4.091, 3.17, 19.732], [2.94, 6.917, 17.781], [4.551, 4.249, 15.998], [5.668, 0.552, 23.928], [0.508, 1.299, 16.555], [10.193, 8.628, 17.338], [7.421, 1.698, 23.512], [3.977, 3.489, 17.752], [9.172, 9.611, 22.403], [8.069, 9.06, 15.207], [9.18, 5.804, 23.934], [3.931, 2.947, 21.924], [0.369, 0.204, 18.996], [3.928, 5.474, 22.12], [2.162, 2.236, 17.365], [8.413, 6.395, 15.232], [5.808, 4.301, 20.27], [10.293, 5.093, 16.63], [9.164, 2.995, 23.888], [7.419, 2.945, 21.927], [2.175, 9.616, 22.397], [5.848, 1.876, 19.392], [0.423, 5.472, 22.119], [2.97, 6.77, 19.73], [2.712, 4.708, 20.117], [10.193, 5.049, 18.662], [9.02, 4.454, 20.282], [8.071, 0.629, 17.191], [4.925, 6.87, 19.595], [8.273, 4.382, 16.094], [4.77, 2.891, 14.609], [0.421, 8.197, 21.919], [7.429, 6.952, 23.512], [7.648, 0.718, 15.147], [7.43, 8.196, 21.922], [10.46, 2.105, 12.725], [3.007, 1.559, 19.187], [4.174, 8.57, 16.106], [7.003, 7.269, 19.853], [1.249, 5.19, 14.69], [5.805, 9.551, 20.296], [2.337, 3.596, 15.863], [0.722, 9.902, 15.248], [3.433, 2.665, 10.836], [8.495, 3.455, 17.959], [5.525, 0.213, 15.441], [4.937, 10.3, 18.013], [0.648, 3.134, 18.44], [3.672, 5.982, 15.437], [7.589, 2.724, 12.062], [3.822, 10.259, 19.682], [8.586, 7.743, 13.33], [4.013, 1.093, 13.757], [7.145, 8.646, 18.044], [6.713, 0.538, 13.178], [8.966, 8.996, 20.185], [6.826, 7.979, 9.399]]}, "structure_after_r2SCAN": {"cell_angstrom": [10.5, 10.5, 29.0], "elements": "O O O O O O Si Si Si O O O Si O Si Si Si Si O O O O O Si O O O Si O O Si O O O Si O O O Si O O Si O O O O O Si Si O Si O O O O O Si O O Si O Si O Si Si Si O O Si O O O O Hf Hf O Hf Hf O O Hf O O O Hf O O O O O O O Hf O Hf O O O O O Hf Hf O O O Hf Hf Hf O Hf O Hf O O O Hf O Hf O O O O O Hf O O O O O Hf O O Hf O Hf O O O Hf O O Hf Hf O Th O O Th Th O O Th O O O O O O O Mg Th Th O O O Mg", "tags": "1100110000001101000110000111010110110110110000010000101110000101010101111222211212222121212221212122212221121111211212122121111222121111111122121111111111111111111111", "positions_angstrom": [[10.226, 3.768, 14.214], [3.376, 5.282, 10.448], [2.245, 6.961, 5.85], [9.739, 0.756, 5.064], [10.021, 3.684, 11.181], [7.758, 9.928, 9.05], [4.377, 3.445, 6.632], [8.325, 4.834, 6.412], [2.793, 5.748, 6.779], [3.972, 4.904, 5.999], [1.731, 2.239, 8.702], [9.006, 8.667, 5.391], [4.709, 9.999, 16.355], [3.836, 9.754, 12.267], [6.05, 4.673, 8.64], [8.961, 9.715, 10.194], [5.438, 9.182, 6.468], [8.047, 7.608, 6.188], [8.058, 1.578, 6.834], [5.271, 4.236, 11.861], [3.543, 7.905, 10.279], [2.16, 9.079, 7.601], [0.265, 2.458, 6.64], [9.608, 6.411, 8.423], [4.755, 3.789, 8.192], [6.89, 3.977, 9.8], [3.343, 0.391, 16.045], [7.347, 1.11, 11.741], [3.973, 8.956, 5.793], [7.841, 5.242, 11.856], [6.451, 1.424, 6.712], [8.834, 0.528, 11.197], [10.231, 6.051, 12.453], [10.213, 9.863, 7.271], [9.484, 5.151, 11.354], [9.377, 5.997, 9.929], [1.187, 9.284, 5.193], [5.59, 6.209, 9.263], [3.644, 4.07, 11.521], [9.506, 5.06, 7.525], [10.614, 8.524, 13.453], [3.403, 7.203, 16.013], [5.422, 9.258, 8.111], [1.712, 4.614, 7.25], [3.032, 2.526, 6.518], [6.487, 8.022, 6.062], [5.645, 2.652, 6.0], [3.916, 6.508, 9.58], [9.346, 2.083, 5.974], [3.34, 6.514, 8.091], [2.411, 8.58, 6.065], [6.914, 4.845, 7.259], [6.282, 1.07, 10.558], [8.411, 7.38, 7.797], [10.492, 9.472, 9.643], [8.354, 8.38, 10.891], [2.449, 1.563, 10.044], [0.404, 7.352, 8.194], [8.251, 6.157, 5.475], [1.647, 2.975, 7.273], [6.047, 0.08, 5.908], [4.002, 9.427, 10.725], [5.942, 1.275, 8.245], [6.823, 4.021, 11.44], [10.173, 9.781, 5.65], [6.167, 0.007, 9.259], [8.738, 3.546, 5.49], [3.348, 0.161, 9.811], [0.667, 8.96, 8.215], [2.62, 4.125, 12.747], [1.273, 1.243, 11.045], [1.902, 0.892, 13.766], [6.683, 4.697, 16.056], [2.459, 4.184, 22.164], [9.456, 4.178, 22.171], [0.707, 0.043, 21.873], [0.712, 6.768, 23.266], [8.774, 7.627, 16.657], [1.014, 6.519, 19.113], [7.71, 5.294, 21.886], [10.047, 1.416, 17.987], [7.71, 0.044, 21.88], [5.962, 5.624, 23.697], [0.692, 2.765, 21.682], [4.208, 1.515, 23.266], [8.773, 6.165, 18.122], [2.457, 0.375, 23.683], [1.998, 7.529, 15.269], [5.956, 2.812, 23.65], [2.6, 8.748, 19.82], [2.467, 8.068, 23.629], [4.226, 8.017, 21.677], [0.704, 1.516, 23.265], [9.658, 0.513, 14.099], [4.217, 6.77, 23.265], [7.99, 2.478, 15.041], [9.463, 8.065, 23.643], [5.618, 9.299, 10.383], [2.463, 5.628, 23.689], [2.451, 2.815, 23.632], [5.963, 9.43, 22.161], [0.532, 8.637, 19.195], [9.459, 0.37, 23.69], [4.212, 0.044, 21.871], [5.967, 8.066, 23.64], [7.738, 3.004, 19.549], [7.178, -0.08, 18.752], [5.962, 4.179, 22.173], [8.654, 1.203, 19.498], [4.392, 3.028, 19.48], [3.177, 6.762, 17.536], [4.822, 4.176, 15.747], [5.954, 0.37, 23.688], [0.762, 1.185, 16.358], [10.475, 8.479, 17.138], [7.706, 1.516, 23.273], [4.31, 3.346, 17.494], [9.458, 9.429, 22.164], [8.326, 8.897, 15.081], [9.465, 5.622, 23.694], [4.216, 2.766, 21.684], [0.694, 0.058, 18.777], [4.214, 5.292, 21.881], [2.43, 2.143, 17.137], [8.751, 6.271, 15.057], [6.112, 4.175, 20.019], [10.595, 5.04, 16.491], [9.45, 2.813, 23.648], [7.704, 2.763, 21.688], [2.461, 9.434, 22.157], [6.141, 1.704, 19.206], [0.709, 5.291, 21.88], [3.218, 6.624, 19.5], [2.99, 4.551, 19.861], [10.485, 4.907, 18.503], [9.306, 4.266, 20.065], [8.366, 0.448, 17.032], [5.15, 6.697, 19.303], [8.614, 4.181, 15.802], [4.972, 2.85, 14.332], [0.706, 8.015, 21.68], [7.715, 6.77, 23.272], [7.836, 0.541, 15.032], [7.716, 8.014, 21.682], [10.604, 2.058, 12.737], [3.299, 1.442, 18.948], [4.398, 8.476, 15.893], [7.211, 7.057, 19.645], [1.375, 5.173, 14.598], [6.084, 9.349, 20.082], [2.553, 3.535, 15.67], [0.885, 9.751, 15.086], [3.507, 2.617, 10.764], [8.773, 3.315, 17.703], [5.751, 0.121, 15.291], [5.226, 10.139, 17.838], [0.924, 3.006, 18.236], [3.946, 5.907, 15.176], [7.525, 2.699, 12.054], [4.101, 10.135, 19.486], [8.744, 7.648, 13.222], [4.14, 1.008, 13.669], [7.41, 8.454, 17.858], [6.909, 0.364, 13.072], [9.232, 8.905, 19.951], [6.87, 7.967, 9.436]]}, "run_times": ["melt and quench of 2 cells with the learned potential PET-MAD, 64 runs (166 atoms): 3,061 to 6,061 s each on 4 vCPUs (AMD EPYC, Intel Xeon).", "r²SCAN relaxation, 127 runs (166 atoms): 162 to 914 s each on 16 vCPUs (AMD EPYC, Intel Xeon).", "HSE06 single point, 4 runs (166 atoms): 492 to 948 s each on 16 vCPUs (AMD EPYC, Intel Xeon)."]}